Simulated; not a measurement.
{"formula": "Mg2ZnSeS2", "space_group": "Cmc2_1", "property": "point defect", "of": {"defect": "Zn vacancy"}, "method": {"name": "DD-RSH-CAM supercell at one k-point, with the atoms held where r²SCAN left them after a search in PBEsol, and corrected for its size", "program": "VASP 6.6.1, with our DFT code for the band gap and the permittivities, and pydefect 0.10.1 for the correction", "known_error": "This sort of defect wasn't checked systematically, but donors' levels deeper than 0.1 eV were 0.4 eV from measured ones on average, and anion vacancies' 0.2 eV."}, "notes": ["Charges from +4 to −2 were calculated, in a supercell of 48 atoms whose images lie 9.6 Å apart. There, at one mean-value k-point, away from Γ, VASP relaxed 50 defect structures with PBEsol, and then, with r²SCAN, the best at each charge that the defect held. A relaxation stops, often at its first step in the second functional, once it is predicted to gain under 4 meV more in the first or 8 meV in the second, and that gain is counted. One that runs out of steps may have up to 50 meV left. The size correction (after Kumagai and Oba) uses a static permittivity of 7.0 to 7.6 by axis.", "The remaining notes are on the crystal's structure and ground state.", "The gap in r²SCAN is typically 20 to 30% too narrow, by our tests."], "caution": "Some of these results are doubtful; see the notes after them.", "values": {"host_band_gap_eV": 4.69, "stable_charges": [4, 3, 2, 0, -1, -2], "transition_levels": [{"charges": "+4/+3", "above_valence_band_eV": null, "below_conduction_band_eV": null}, {"charges": "+3/+2", "above_valence_band_eV": 0.32, "below_conduction_band_eV": 4.37}, {"charges": "+2/0", "above_valence_band_eV": 1.45, "below_conduction_band_eV": 3.24}, {"charges": "0/-1", "above_valence_band_eV": 2.12, "below_conduction_band_eV": 2.57}, {"charges": "-1/-2", "above_valence_band_eV": 2.14, "below_conduction_band_eV": 2.55}]}, "structure": {"cell": {"a": 11.991, "b": 6.971, "c": 6.532}, "sites": [["Mg", "8b", 0.1706, 0.1625, 0], ["Zn", "4a", 0, 0.3251, 0.4845], ["Se", "4a", 0, 0.3421, 0.8607], ["S", "8b", 0.163, 0.1692, 0.3759]], "relaxed_in": "r²SCAN", "starting_structure": "a calculated one from the Alexandria database"}, "ground_state": {"method": "r²SCAN", "program": "our DFT code", "energy_above_hull_meV_per_atom": 36, "magnetic_order": "none"}, "notes_on_the_results": {"notes": ["VASP then ran DD-RSH-CAM on seven of the defect's structures and on the perfect cell, with the atoms held. Those are the states that were stable in r²SCAN or might become so, and the hybrid hasn't tested any other charge. The valence-band top is the perfect cell's highest level, moved by r²SCAN's step from its k-point to the true top, and the gap of 4.7 eV is DD-RSH-CAM's by our DFT code. DD-RSH-CAM's share of exact exchange falls from 100% at short range to 22% at long range, which is the inverse of the crystal's electronic permittivity, and is half way between at 0.4 Å.", "A hybrid can put a charge's structures and spins in another order than r²SCAN does, and tends to favour bonds between anions. So any other one that r²SCAN had relaxed was to be repeated too, if by r²SCAN's differences of energy it would come within 0.2 eV of being stable in DD-RSH-CAM, or within 0.8 eV where it has more such bonds than r²SCAN's choice. None came so near.", "As the Fermi level rises through the gap, the defect's charge goes from +4 to +3, then +2, then 0, then −1, then −2. (+3/+2) lies 0.32 eV above the valence-band top and 4.37 eV below the conduction-band bottom. (+2/0) lies 1.45 eV above the valence-band top and 3.24 eV below the conduction-band bottom. It takes more than one electron at once (negative U), and there the charge +1 lies 0.54 eV higher. (0/−1) lies 2.12 eV above the valence-band top and 2.57 eV below the conduction-band bottom. (−1/−2) lies 2.14 eV above the valence-band top and 2.55 eV below the conduction-band bottom.", "Counting from the valence-band top, the study from r²SCAN's energies, in HSE06's gap of 3.8 eV, has (+2/0) at 0.91 eV; (0/−1) at 1.34 eV; (−1/−2) at 1.72 eV. That puts (+2/0) 2.90 eV, (0/−1) 2.47 eV and (−1/−2) 2.09 eV below HSE06's conduction-band bottom.", "At a charge of −2, its 2 nearest S (at first 2.35 Å away) move about 0.1 Å outwards, and its 2 nearest Se (at first 2.46 Å away) move about 0.05 Å inwards. At a charge of −1, with one unpaired electron and 86% of the atoms' spin on two Se, its 2 nearest S (at first 2.35 Å away) move by under 0.05 Å on average, and its 2 nearest Se (at first 2.46 Å away) move about 0.05 Å inwards. At a charge of 0, one Se atom nearby moves 1.1 Å towards the site, and then has 1 Se at 2.43 Å and 2 Mg at 2.68 Å. At a charge of +2, one Se atom nearby moves 3.1 Å, into the empty site, and then has 2 S at 2.47 Å and 1 Se at 2.51 Å. At a charge of +3, with one unpaired electron and 91% of the atoms' spin on two Se and two S, one Se atom nearby moves 2.7 Å, into the empty site, and then has 2 S at 2.39 Å and 1 Se at 2.45 Å.", "At a charge of 0 or above, the vacancy's holes can bond the anions around it in many ways. So further starting structures brought those anions together, or moved one towards the empty site. The most promising new structures, if any, were also relaxed in r²SCAN, and count where it finds them clearly lower. A still lower one isn't ruled out. That near the valence-band top, and at so high a charge, (+4/+3) may not lie in the gap at all, given the error of the correction for the cell's size.", "At a charge of +2 and +3 it has in effect become Se on Zn's site beside a vacancy of Se. No barrier to that change was calculated, so a plain vacancy may persist, with other levels. Only the nearest neighbours are listed, so longer bonds may be left out.", "The charges +3 and −1 are stable by 0.01 eV at most, which is within this method's error, so they may not all be stable. In the study in r²SCAN, the last hole at a charge of +4 and +3 is bound hardly more deeply, if at all, than one that traps itself in the perfect crystal, which gains 0.20 eV with its self-interaction avoided. So it may belong or pass to the host, and those charges may not be stable.", "At one or more charges, the potentials at the distant atoms, on which the correction for the supercell's size is aligned, disagree among themselves. So that correction is unusually uncertain there, and the values that it's likeliest to spoil aren't given."]}, "run_times": {"this_property": ["Our DFT code, r²SCAN DFPT permittivity and Born charges with their ground state (12 atoms, 36 k-points, further k-points of its own for the field's response): 16 s on 16 vCPUs (AMD EPYC).", "Our DFT code, RPA@r²SCAN dielectric matrix at one q-point with its ground state (12 atoms, 4 k-points, 1,139 empty bands, 150 eV screening cutoff): 36 s on 16 vCPUs (AMD EPYC).", "Our DFT code, DD-RSH-CAM single point (12 atoms, 3×3×3 k-mesh): 35 s on 16 vCPUs (AMD EPYC).", "Our DFT code, r²SCAN single point (12 atoms, 36 k-points): 14 s on 4 vCPUs (Intel Xeon Platinum 8259CL).", "Our DFT code, HSE06 single point (12 atoms, 3×3×3 k-mesh): 29 s on 16 vCPUs (AMD EPYC).", "Our DFT code, r²SCAN single point with band energies (12 atoms, 105 k-points, bands at 4 k-points): 11 s on 4 vCPUs (Intel Xeon 6975P-C).", "Our DFT code, r²SCAN DFPT Γ-point phonons, permittivity and Born charges with their ground state (12 atoms, 36 k-points, further k-points of its own for the field's response): 39 s on 16 vCPUs (AMD EPYC).", "pydefect, finite-size charge corrections, 51 runs: 2 s each on 4 vCPUs, summing to 1.7 min.", "Its runs, timed or not, include those on the perfect crystal, and the semilocal search for the defect's structures."]}}